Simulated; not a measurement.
{"formula": "PbFeF5", "space_group": "C2/c", "property": "magnetic ground state among collinear orders", "method": {"name": "r²SCAN+U (U = 2.5 eV on Fe)", "program": "dft", "known_error": "On oxides and halides with a U in our tests, it told rightly whether a magnet has a net moment or is an antiferromagnet in 158 of 184, missed measured ordered moments by 0.3 μB on average, and gave an order to 10 of 11 that really have none. Its competing phases and elements may have used any of our builds. Put on one zero, their energies agreed within 0.13 meV per atom in nine of ten, but about one magnetic run in fifty ended in another state."}, "notes": ["The moments are spins alone, and a site's is that within a sphere whose radius is about 0.4 of its atom's shortest bond.", "A label such as F2 counts that element's sites, in the structure's order.", "The values with spin–orbit coupling rest on a further run, with no atom moved and the spins started along c. All the others leave it out.", "In our tests on five chlorides and bromides, the gap in r²SCAN with a U was up to 1.5 eV too narrow. We have tested no fluoride, whose gap may be several eV too narrow."], "caution": "Some of these results are doubtful; see the notes after them.", "values": {"magnetic_order": "antiferromagnetic", "kind_of_order_is_decided_in_this_method": true, "net_moment_μB_per_formula_unit": 0.0, "site_moments_μB": {"Fe": [4.04, -4.04], "F2": [0.08, -0.08], "F3": [0.1, -0.1]}, "with_spin_orbit": {"sizes_of_spin_moments_μB": {"Fe": 4.03}}, "without_it_on_the_same_k_points": {"sizes_of_spin_moments_μB": {"Fe": 4.04}}, "list_of_orders": [{"order": "the ground state's order (spins opposed in all of the Fe–Fe pairs at 3.93 Å and none at 5.62 Å)", "energy_meV_per_magnetic_atom": -42}, {"order": "spins opposed in all of the Fe–Fe pairs at 3.93 Å and all at 5.62 Å", "energy_meV_per_magnetic_atom": -41}, {"order": "spins opposed in all of the Fe–Fe pairs at 3.93 Å and half at 5.62 Å", "energy_meV_per_magnetic_atom": -40}, {"order": "spins opposed in half of the Fe–Fe pairs at 3.93 Å and all at 5.62 Å", "energy_meV_per_magnetic_atom": -21}, {"order": "parallel spins", "energy_meV_per_magnetic_atom": 0}]}, "structure": {"cell": {"a": 8.928, "b": 6.832, "c": 7.845, "beta": 110.97}, "sites": [["Pb", "4e", 0, 0.4658, 0.25], ["Fe", "4a", 0, 0, 0], ["F", "4e", 0, 0.0562, 0.25], ["F", "8f", -0.0328, 0.2803, 0.9484], ["F", "8f", 0.2238, -0.0415, 0.5871]], "relaxed_in": "r²SCAN+U (U = 2.5 eV on Fe)", "starting_structure": "a calculated one from the Alexandria database"}, "ground_state": {"method": "r²SCAN+U", "program": "dft", "energy_above_hull_meV_per_atom": 35}, "notes_on_the_results": {"notes": ["By their coarse meshes of k-points, the list's energies can be several meV off.", "Spins are opposed in all of the Fe–Fe pairs at 3.92 Å and in none at 5.62 Å. The spins form alternating (001) layers, 3.7 Å apart. The pairs that F bridges at over 140° are Fe–F–Fe at 3.92 Å (158°), all opposed.", "This is the lowest state found from 14 collinear starts. The list's distances and energies, per Fe, are from rougher runs with fewer k-points, on the structure relaxed from parallel spins. With the two compared states relaxed and with the full k-points, this state lies 42 meV per Fe below parallel spins. The list leaves out further states, from −21 up."]}}